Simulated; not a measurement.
{"property": "capture of carriers at a defect's level", "host": "α-quartz SiO₂", "formula": "SiO2", "space_group": "P3_221", "defect": "C on a site of O", "symbol": "C_O", "level": "(0/-1)", "series": ["Capture at the levels of C_O in α-quartz SiO₂", "Capture at the (0/-1) level of C_O in α-quartz SiO₂, alone and with a neighbouring defect", "Capture at the (0/-1) level of defects on a site of O in α-quartz SiO₂", "Capture at the (0/-1) level of C on an anion's site, in several hosts"], "method": "Every value is calculated by DFT, and not measured, in our plane-wave PAW DFT code. Each is under its method's name: the screened hybrid HSE06; DD-r²SCAN, which is r²SCAN with a share of 1/ε∞ = 0.417 of unscreened exact exchange; the middle-range hybrid HISS; or plain r²SCAN, whose gap is too narrow. The cell has 144 sites, on r²SCAN's lattice, with one mean-value k-point and smooth cutoffs centred on 510 eV (HSE06 and HISS) and 540 eV (DD-r²SCAN and r²SCAN). Each charge's start came from a search of many sites, shapes and spins in r²SCAN and HSE06, on an earlier build. HSE06 relaxed those starts. To find two states that a downhill path joins, one charge's structure is then given the other charge and relaxed. Each method relaxed both states at those spins, and followed each along the line through the minima, with closed shells kept unpolarised. Lower electronic states were searched for at both minima's structures, and not at the other points. The points take a looser SCF tolerance than the default, which moved a test's energy by under 0.2 meV. Where the carrier leaves its orbital on the defect, the difference of the two curves is extended as a straight line. Levels have Kumagai and Oba's correction (Phys. Rev. B 89, 195205), and count from that method's own band edges. The ions beyond the cell are added, as a second vibration that a point charge displaces, to the relaxation energies, Huang–Rhys factors, light, barriers and cross-sections. Cross-sections follow Alkauskas, Yan and Van de Walle (Phys. Rev. B 90, 075202), on each method's anharmonic curves. All take HSE06's electron–phonon coupling with the bands within 26 meV of the edge, uncorrected for the cell's charge, and a point charge's Sommerfeld factor at HSE06's harmonic mean mass. That analysis is by our own code. There is no spin–orbit coupling, dispersion term, vibrational entropy or narrowing of the gap by vibrations.", "lab_check": {"result": "This kind missed most of the marks that were set before it was compared with measurements. Only its levels passed. The figures are HSE06's, mostly for Si, Ge and GaN, and no gate oxide or silicon nitride was checked.", "levels": "Passed in HSE06 and DD-r²SCAN, and missed in the other two. 55 of 57 were found, and missed by 0.13 eV on average (10% of the gap), and by up to 0.67. DD-r²SCAN's missed by 0.13, HISS's by 0.18 and r²SCAN's by 0.28. Differences within a host missed by 0.14 eV, which is 90% of their mean size, though those over 0.2 eV had the right sign in 93% of pairs. The only three in oxides (Ga₂O₃ and ZnO) were all about 0.4 eV too shallow (34 to 71% of their depth). HSE06's gaps of GaN and AlN are 8% too narrow, and the other hybrids' 5 to 16% too wide. Oxides' gaps may be further off.", "relaxation_energies": "Missed. 20 were too large by 0.17 eV on average (53% of the measured mean), as an offset and not a factor, and the other hybrids' were larger still. In GaN about 0.07 eV of that comes from how the measured ones are defined. Changes within a host were good to 28%, and those over 0.1 eV had the right sign in 96% of pairs. Ten phonon energies were 37% too low, largely as they leave out the ions beyond the cell.", "light": "Missed. All 16 energies were too low, by 0.45 eV on average (17%; DD-r²SCAN's missed by 12% and HISS's by 11%) and by up to 1.3 in ZnO, though changes over 0.2 eV within a host all had the right sign. Ten widths in GaN were within 11% on average, but their order was unreliable.", "cross_sections": "Missed badly. 30 of 44 got a value. The 16 that release under three times their relaxation energy were off by a median factor of 10, and by up to 10⁵. The other 14 were off by a median factor of about 6,000, and by up to 10¹⁰ or more, nearly all too low, as were all 7 at attractive centres.", "barriers": "Missed. The cross-sections' own had a value for only 11, which missed by 0.02 eV on average, or as much as their size. Of the 16 classical barriers on the curves, 8 were under 0.1 eV, and the rest were 0.12 to 2.3 eV. So a high barrier or a small cross-section here doesn't show that the real capture is slow."}, "known_error": "A random sample, of 69 levels of 25 defects, was repeated in HSE06 in a cell about twice as large, at one k-point. In gaps over 2 eV the levels moved by 0.3% of the gap on average, the relaxation energies by 1.5% of their mean and the barriers by 5% of theirs. In narrower gaps those were 1.3%, 7% and 27%, the last mostly in a few cases. Cross-sections typically moved under twofold, but at worst by over 10⁵ (in Ge). By the later, fuller set of those repeats, about one in nine distances between the minima, and one in seven Huang–Rhys factors, moved by 10% or more. Searching 26 crossings in all coordinates changed their barriers by about 20% of their mean, and lowered 5 by over 0.1 eV. In a small cell, VASP's HSE06 repeated 172 sums of the two relaxation energies to 0.3% of their mean in the wider gaps, and to 0.5% in the narrower. In one more it ended in another electronic state, and was 55% higher. A barrier that rests on an extended curve is rough. Searching 61 defects again, with three times the random moves, found a lower state at 7 of their 183 stable charges (4%).", "definitions": "Q is the mass-weighted distance along the straight line from the higher charge's minimum (x = 0) to the lower's (x = 1). A charge's relaxation energy is its energy at the other's structure above its own minimum. Its phonon energy is from the cell's curvature along Q about that minimum, and its Huang–Rhys factor counts the phonons in its relaxation. A barrier on the curves is the least classical energy at which the two states meet, with the carrier at its band's edge. Tunnelling or a crossing off the line can make a real activation energy far lower, and a repulsive centre's field adds to it. Marcus's is (released − λ)²/4λ, for the mean relaxation energy λ, where the two are within twofold. A capture is inverted if it releases more than the final charge's relaxation energy. Light's energies are vertical ones, between the level and that band's edge. They're given where they lie in the gap and both charges keep the carrier on the defect, and don't show that it glows. A width is at half height, for a Gaussian. It takes one vibration along the line for all those in the cell, and so is narrower than they would give wherever soft and stiff ones both take part. A cross-section is for direct capture by many phonons alone, into one final structure, and is the coefficient over √(3kT/m), with the density-of-states mass. It leaves out capture through excited or hydrogen-like states, other vibrations, Auger capture and light, so a real one can be far larger. The carrier is taken to be in its band, though many oxides trap holes by themselves. A host's atom between the sites, with an empty site beside it, has sometimes just swung aside by about 1 Å, with its bonds whole. A small v is a vacancy.", "notes_with_values_in_HSE06_unless_they_name_another_method": ["Some of these results are doubtful; see the notes after them."], "band_gap_eV": {"HSE06": 7.82, "DD-r²SCAN": 10.58, "HISS": 8.97, "r²SCAN": 6.61}, "level_above_valence_band_eV": {"HSE06": 5.11, "DD-r²SCAN": 7.03, "HISS": 5.97, "r²SCAN": 4.22}, "distance_between_the_minima_u½Å": {"HSE06": 2.21, "DD-r²SCAN": 2.03, "HISS": 2.13, "r²SCAN": 2.08}, "longest_move_of_an_atom_Å": {"HSE06": 0.32, "DD-r²SCAN": 0.28, "HISS": 0.3, "r²SCAN": 0.29}, "part_of_each_relaxation_energy_from_ions_beyond_the_cell_eV": 0.33, "states": [{"charge": 0, "net_spin_μB": 2, "structure_in_HSE06": "One C lies on a 2-fold site of O, with 2 Si at 1.79 Å.", "relaxation_energy_eV": {"HSE06": 1.33, "DD-r²SCAN": 1.33, "HISS": 1.35, "r²SCAN": 1.27}, "phonon_energy_meV": {"HSE06": 42, "DD-r²SCAN": 45, "HISS": 44, "r²SCAN": 43}, "Huang_Rhys_factor": {"HSE06": 27.0, "DD-r²SCAN": 25.0, "HISS": 26.0, "r²SCAN": 24.0}}, {"charge": -1, "net_spin_μB": 1, "structure_in_HSE06": "One C lies 0.34 Å from a 2-fold site of O, with 2 Si at 1.74 to 1.75 Å.", "relaxation_energy_eV": {"HSE06": 1.31, "DD-r²SCAN": 1.32, "HISS": 1.33, "r²SCAN": 1.26}, "phonon_energy_meV": {"HSE06": 41, "DD-r²SCAN": 45, "HISS": 43, "r²SCAN": 43}, "Huang_Rhys_factor": {"HSE06": 27.0, "DD-r²SCAN": 25.0, "HISS": 26.0, "r²SCAN": 25.0}}], "electron_capture": {"reaction": "C_O(0) + e⁻ → C_O(-1)", "centre": "neutral", "energy_released_eV": {"HSE06": 2.71, "DD-r²SCAN": 3.55, "HISS": 3.0, "r²SCAN": 2.39}, "barrier_rests_on_an_extended_curve_in": "HSE06, DD-r²SCAN, HISS and r²SCAN", "Marcus's_barrier_eV": {"HSE06": 0.37, "DD-r²SCAN": 0.92, "HISS": 0.51, "r²SCAN": 0.25}, "emitted_light_eV": {"HSE06": 1.4, "DD-r²SCAN": 2.22, "HISS": 1.67, "r²SCAN": 1.12}, "its_width_at_0_K_eV": {"HSE06": 0.67, "DD-r²SCAN": 0.69, "HISS": 0.68, "r²SCAN": 0.67}, "absorbed_light_that_frees_the_carrier_eV": {"HSE06": 4.04, "DD-r²SCAN": 4.88, "HISS": 4.35, "r²SCAN": 3.66}, "doubts_on_the_cross_section": "With the coupling at C_O(0) instead, HSE06 gives 7.7e-21 cm².", "direct_multiphonon_cross_section_at_300_K_cm²": {"HSE06": 1.4e-18, "DD-r²SCAN": 1.9e-22, "HISS": 1.2e-19, "r²SCAN": 1.5e-17}, "its_range_among_the_hybrids_in_decades": 3.9, "in_HSE06": {"coupling_eV_per_u½Å": 0.019, "coupling_taken_at": "C_O(-1)", "Sommerfeld_factor_at_300_K": 1.0, "coefficient_at_300_K_cm³_per_s": 2.4e-11, "cross_section_cm²": {"150 K": 8.4e-19, "450 K": 3.3e-18}, "its_activation_energy_near_300_K_eV": 0.04}}, "hole_capture": {"reaction": "C_O(-1) + h⁺ → C_O(0)", "centre": "attractive", "energy_released_eV": {"HSE06": 5.11, "DD-r²SCAN": 7.03, "HISS": 5.97, "r²SCAN": 4.22}, "barrier_on_the_curves_eV": {"HSE06": "over 2.5", "DD-r²SCAN": "over 2.5", "HISS": "over 2.5"}, "Marcus's_barrier_eV": {"HSE06": "over 2.5", "DD-r²SCAN": "over 2.5", "HISS": "over 2.5", "r²SCAN": 1.72}, "emitted_light_eV": {"HSE06": 3.78, "DD-r²SCAN": 5.7, "HISS": 4.63, "r²SCAN": 2.95}, "its_width_at_0_K_eV": {"HSE06": 0.67, "DD-r²SCAN": 0.69, "HISS": 0.69, "r²SCAN": 0.67}, "absorbed_light_that_frees_the_carrier_eV": {"HSE06": 6.42, "DD-r²SCAN": 8.36, "HISS": 7.31, "r²SCAN": 5.48}, "doubts_on_the_cross_section": "In HSE06 the capture releases over three times its relaxation energy, where one vibration gives far too little, and other routes usually take over. An attractive centre often captures much faster through its hydrogen-like states.", "direct_multiphonon_cross_section_at_300_K_cm²": {"HSE06": "under 1e-24", "DD-r²SCAN": "under 1e-24", "HISS": "under 1e-24", "r²SCAN": "under 1e-24"}, "in_HSE06": {"coupling_eV_per_u½Å": 0.012, "coupling_taken_at": "C_O(0)", "Sommerfeld_factor_at_300_K": 63.0}}, "agreement_between_methods": {"the_level_lies": {"in the gap's upper half": "HSE06, DD-r²SCAN, HISS and r²SCAN"}, "the_lower_barrier_on_the_curves_is": {"the electron's": "HSE06, DD-r²SCAN, HISS and r²SCAN"}, "the_electron's_capture_is": {"inverted": "HSE06, DD-r²SCAN, HISS and r²SCAN"}, "the_hole's_capture_is": {"inverted": "HSE06, DD-r²SCAN, HISS and r²SCAN"}, "range_of_λ_among_the_hybrids_as_percent_of_its_mean": 2}, "atoms_in_HSE06": {"orbital_that_takes_the_carrier": "By Löwdin's projections at x = 0.5 and one k-point, which can make like atoms differ, it has 78% on C1 (mostly p), and 0% on the half of the atoms that is furthest from the defect.", "bonds_and_near_distances_that_change_most_Å_from_0_to_-1": ["Si2–C1 1.794 → 1.746", "Si1–C1 1.791 → 1.745", "Si2–O3 1.614 → 1.654", "O2–Si2 1.615 → 1.653", "Si1–O1 1.616 → 1.654", "Si1–O4 1.618 → 1.654"], "columns": "atom | place at x = 0, in Å from the defect's middle | move to x = 1, in Å | moments at x = 0 and 1, in μB | Bader charges likewise", "nearest_atoms": ["C1 | 0.00 0.00 0.00 | 0.16 -0.18 0.20 | 1.42 0.65 | -1.52 -2.15", "Si1 | -1.62 0.26 0.73 | 0.14 -0.05 -0.07 | 0.17 0.11 | 3.27 3.22", "Si2 | 1.14 0.56 -1.27 | -0.09 -0.06 0.13 | 0.16 0.11 | 3.27 3.21", "O1 | -2.57 0.80 -0.46 | 0.06 -0.02 -0.04 | 0.03 0.01 | -1.67 -1.68", "O2 | 0.59 1.95 -1.89 | 0.00 -0.03 0.04 | 0.04 0.00 | -1.67 -1.68", "O3 | 2.60 0.79 -0.63 | 0.01 -0.01 -0.04 | 0.02 0.01 | -1.67 -1.68", "O4 | -1.52 1.37 1.90 | 0.01 -0.02 -0.05 | 0.03 0.03 | -1.67 -1.68"]}, "curves_in_HSE06": {"columns": "x | Q in u½Å | the cell's energy in eV above its own minimum, of C_O(0) | of C_O(-1). Brackets mark a point that the curve leaves out, as one charge's electrons are changing their state there or before it, and a dash one that wasn't obtained.", "points": ["-1.59 | -3.52 | 2.594 | –", "-1.17 | -2.58 | 1.398 | –", "-0.76 | -1.69 | 0.601 | (2.921)", "-0.37 | -0.82 | 0.142 | 1.832", "0.00 | 0.00 | 0.000 | 0.977", "0.25 | 0.55 | 0.063 | 0.550", "0.50 | 1.11 | 0.252 | 0.245", "0.75 | 1.66 | 0.564 | 0.061", "1.00 | 2.21 | 0.997 | 0.000", "1.38 | 3.05 | 1.878 | 0.140", "1.78 | 3.94 | 3.118 | 0.602", "2.19 | 4.84 | 4.680 | 1.404", "2.61 | 5.78 | 6.603 | 2.607"]}, "host_crystal": {"primitive_cell_Å": ["4.9192 0.0000 0.0000", "-2.4596 4.2602 0.0000", "0.0000 0.0000 5.4160"], "supercell_matrix": [[-2, 1, 0], [-2, -3, 0], [2, 1, 2]], "nearest_image_Å": 13, "means_over_directions_in_r²SCAN": {"optical_permittivity": 2.4, "static_permittivity": 4.5, "mean_longitudinal_optical_phonon_meV": 124}, "masses_of_one_band_and_valley_in_HSE06": {"electron": {"density_of_states": 0.49, "harmonic_mean": 0.49}, "hole": {"density_of_states": 4.2, "harmonic_mean": 3.0}}}, "notes_on_the_results": {"notes_with_values_in_HSE06_unless_they_name_another_method": ["A level that involves a strongly relaxed state can depend on the cell. "]}, "run_times": ["HSE06 relaxation and search for lower electronic states in our DFT code, 2 runs (144 atoms): 22 to 28 s each on one H200.", "HSE06 relaxation and search for lower electronic states in our DFT code (144 atoms): 23 s on one H100.", "HSE06 in our DFT code: both charges' relaxations, the points of both curves, and the searches for lower electronic states (144 atoms): 148 s on one H200.", "HSE06 relaxation of the perfect supercell, and band edges in the primitive cell, in our DFT code (144 atoms): 15 s on one H200.", "HSE06 electron–phonon couplings with the band edges in our DFT code (144 atoms): 125 s on one H200.", "DD-r²SCAN in our DFT code: both charges' relaxations, the points of both curves, and the searches for lower electronic states (144 atoms): 249 s on one H200.", "DD-r²SCAN relaxation of the perfect supercell, and band edges in the primitive cell, in our DFT code (144 atoms): 14 s on one H200.", "HISS in our DFT code: both charges' relaxations, the points of both curves, and the searches for lower electronic states (144 atoms): 217 s on one H200.", "HISS relaxation of the perfect supercell, and band edges in the primitive cell, in our DFT code (144 atoms): 24 s on one H200.", "r²SCAN in our DFT code: both charges' relaxations, the points of both curves, and the searches for lower electronic states (144 atoms): 727 s on 32 vCPUs (AMD EPYC).", "r²SCAN relaxation of the perfect supercell, and band edges in the primitive cell, in our DFT code (144 atoms): 10 s on 32 vCPUs (AMD EPYC)."]}